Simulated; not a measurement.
{"formula": "Tl2HgSnSe4", "space_group": "I-42m", "property": "electric field gradients and quadrupole couplings", "method": {"name": "r²SCAN+rVV10", "program": "dft", "known_error": "These runs use's own PAW data, which differ from the ground state's."}, "notes": ["The gradients are for atoms at rest. Vzz is the tensor's principal value of largest size. A coupling is the size of eQVzz/h, for the isotope's tabulated quadrupole moment Q (Stone, IAEA, INDC(NDS)-0833, 2021).", "Spin–orbit coupling is left out, which can move the gradients at and beside Tl, Hg and Sn. In our tests it moved some heavy elements' by next to nothing, and Bi's in Bi₂Se₃ by over half.", "We haven't compared a gradient at Tl and Hg with measurement, so the known error doesn't cover it.", "The remaining notes are on the crystal's structure and ground state.", "Without spin–orbit coupling, a narrow gap in r²SCAN+rVV10 of a compound of Sb, Te, Hg or Tl can be too wide as well as too narrow."], "caution": "Some of these results are doubtful; see the notes after them.", "structure": {"cell": {"a": 8.029, "c": 6.931}, "sites": [["Tl", "4c", 0, 0.5, 0], ["Hg", "2a", 0, 0, 0], ["Sn", "2b", 0, 0, 0.5], ["Se", "8i", 0.1749, 0.1749, 0.2681]], "relaxed_in": "r²SCAN+rVV10", "starting_structure": "a calculated one from the Materials Project"}, "values": {"sites": {"Tl": {"Vzz_1e21_V_per_m2": -6.35, "asymmetry": 0.03}, "Hg": {"Vzz_1e21_V_per_m2": -9.86, "asymmetry": 0.0, "Vzz_axis": "along c", "isotope": "201Hg", "quadrupole_coupling_size_MHz": 92.3, "highest_NQR_line_MHz": 46.2}, "Sn": {"Vzz_1e21_V_per_m2": -1.42, "asymmetry": 0.0}, "Se": {"Vzz_1e21_V_per_m2": 23.5, "asymmetry": 0.91}}}, "ground_state": {"method": "r²SCAN+rVV10", "program": "dft", "energy_above_hull_meV_per_atom": 0, "magnetic_order": "none"}, "notes_on_the_results": {"notes": ["Where the asymmetry is near 1, Vzz's sign and axis say little."]}, "run_times": {"this_property": ["r²SCAN+rVV10 single point with electric field gradients (8 atoms, 192 k-points): 49 s on 4 vCPUs (Intel Xeon)."]}}